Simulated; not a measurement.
{"formula": "Nb3Te4", "space_group": "P6_3/m", "property": "orbital make-up of the electronic states", "method": {"name": "r²SCAN+rVV10, with Löwdin's projections of the states", "program": "our DFT code", "known_error": "In our tests on 61 crystals, our DFT code and VASP agreed within 0.05 eV on a centre and 1 point on a share nine times in ten, but another choice of orbitals often changes a share by 10 to 60% of itself, and typically moves a centre by 0.1 eV, or by 0.3 for an early metal's d and 0.7 for a metal's p."}, "notes": ["Our DFT code projects the states on free atoms' orbitals, made orthogonal by Löwdin's method, and our own script averages over energy, so counts and shares are approximate.", "A shell's centre is the mean energy of the middle 80% of its filled states, over all its element's atoms, and its marks are the means around their 10% and 90% points. Its count includes its share of the bonds, so a formally empty shell has one too.", "Energies are from the Fermi level, and states are counted down to −17 eV. A shell may have gaps between its marks, so its centre is a mean and needn't be a level. Weight in a distant band can pull a mark far out, and the centre too.", "Densities of states are of both spins, and are converged to about 5%, except beside narrow peaks and in dips. Those at the Fermi level are averaged over about 0.1 eV, so beside a steep edge they take in its tail.", "The rest of the states lies in shells that aren't named, such as most elements' outer s, or in no orbital, as between the atoms. Most metals' empty p shells aren't projected on, so their neighbours' counts and shares take in part of that weight.", "These states are calculated without spin–orbit coupling, which would split Te 5p."], "caution": "The crystal's structure or ground state is in some doubt; see the notes after the results.", "structure": {"cell": {"a": 10.732, "c": 3.65}, "sites": [["Nb", "6h", 0.4889, 0.1019, 0.25], ["Te", "2c", "1/3", "2/3", 0.25], ["Te", "6h", 0.3368, 0.2723, 0.25]], "relaxed_in": "r²SCAN+rVV10", "starting_structure": "a measured one from the Crystallography Open Database"}, "values": {"filled_shells": {"Nb 4d": {"electrons_per_atom": 4.4, "centre_eV": -2.35, "lower_mark_eV": -6.6, "upper_mark_eV": -0.5}, "Te 5s": {"electrons_per_atom": 1.7, "centre_eV": -11.81, "lower_mark_eV": -12.8, "upper_mark_eV": -8.5}, "Te 5p": {"electrons_per_atom": 4.2, "centre_eV": -3.54, "lower_mark_eV": -5.6, "upper_mark_eV": -1.5}}, "states_at_the_fermi_level_per_eV_per_atom": 0.48, "mean_states_per_eV_per_atom_in_ranges_from_the_fermi_level": {"−1.5 to 0 eV": 0.68, "−0.3 to 0 eV": 0.4, "0 to 0.3 eV": 0.34, "0 to 1.5 eV": 0.43}, "shares_at_the_fermi_level_percent": {"Nb 4d": 71, "Te 5p": 26, "Te 5s": 1, "the rest": 2}, "states_at_the_fermi_level_per_eV_per_atom_of_its_element": {"Nb 4d": 0.8, "Te 5s": 0.006, "Te 5p": 0.21}}, "ground_state": {"method": "r²SCAN+rVV10", "program": "our DFT code", "energy_above_hull_meV_per_atom": 0, "magnetic_order": "none"}, "notes_on_the_results": {"notes": ["Within 1.5 eV of the Fermi level the density of states, per eV and atom and averaged over about 0.1 eV, is highest (1.05) at +1.10 eV. It stays above half of that from +0.93 to +1.23 eV. Within 1.5 eV of the Fermi level it is lowest (0.18) at +0.45 eV.", "The remaining notes are on the crystal's structure and ground state.", "Learned potentials relaxed some other structures of this formula and put them higher, and DFT didn't calculate them, so one may still be lower."]}, "run_times": {"this_property": ["Our DFT code, r²SCAN+rVV10 single point with density of states (14 atoms, 160 k-points, 882-point k-mesh for the density of states): 48 s on 16 vCPUs (Intel Xeon)."]}}